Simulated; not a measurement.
{"formula": "Ca2Cu4As3P", "space_group": "P-4m2", "property": "optical response and colour of a metal", "method": {"name": "r²SCAN", "program": "dft", "known_error": "In our tests on 21 metals, its reflectance near 633 nm missed the measured one by 4 percentage points in the median, but by 19 to 28 in copper, TiN and AuAl₂, and in an earlier test by 38 in VN."}, "notes": ["The spectrum is that of independent particles, without local fields or spin–orbit coupling. The free electrons' damping isn't calculated, but taken as 0.1 eV. The transitions between bands are smeared by 0.1 eV, and their lifetimes, which would smooth peaks and dips, are left out.", "A reflectance is a flat surface's at normal incidence, and the colour is that of its mirror reflection in daylight. They and ε are means over polarisations. The film is free-standing and has that mean ε, and the sunlight is AM1.5G. The sphere is far smaller than the wavelength, and a value for a range is a mean over photon energy. The dip is the lowest clear local minimum from 390 to 750 nm, and its place is only rough.", "r²SCAN puts the filled d bands of Cu too high, so any transitions from them begin too low, in a true metal by some tenths of an eV.", "The lowest plasmon is taken as the first energy at which ε₁ rises through zero with an ε₂ under 2, or under 5 if that zero is sharp. The strongest peak of energy loss can lie far higher. Over 8 eV ε₁ often grazes zero, so the plasmon can be many eV wide, and another zero could have counted. Its energy hasn't been tested against measurement."], "structure": {"cell": {"a": 4.128, "c": 10.065}, "sites": [["Ca", "2g", 0, 0.5, 0.2478], ["Cu", "1a", 0, 0, 0], ["Cu", "1b", 0.5, 0.5, 0], ["Cu", "2g", 0, 0.5, 0.6259], ["As", "1c", 0.5, 0.5, 0.5], ["As", "2g", 0, 0.5, 0.8625], ["P", "1d", 0, 0, 0.5]], "relaxed_in": "r²SCAN", "starting_structure": "a calculated one from the Alexandria database"}, "values": {"unscreened_plasma_energy_of_free_electrons_eV": 4.49, "least_unscreened_plasma_energy_over_polarisations_eV": 2.34, "polarisation_of_plasmon_and_onset": "across c", "lowest_plasmon_eV": 15.45, "interband_onset_eV": null, "reflectance_percent": {"450 nm": 39, "550 nm": 35, "633 nm": 33, "650 nm": 36}, "permittivity_at_633_nm": {"ε1": 6.2, "ε2": 4.3}, "dip_in_reflectance": {"wavelength_nm": 600, "reflectance_percent": 30}, "interband_ε2": {"0.5 eV": 49, "0.75 eV": 23, "1 eV": 16, "1.25 eV": 7.4, "1.5 eV": 5.0, "2 eV": 4.3, "3 eV": 13, "5 eV": 8.0}, "colour_CIELAB": {"L*": 66, "a*": -2, "b*": -6, "C*": 6}, "sunlight_absorbed_by_an_opaque_piece_percent": 49, "daylight_through_a_10_nm_film_percent": 41, "width_of_hyperbolic_range_eV": 0.66, "absorption_of_a_small_sphere_in_water_um2_per_um3": {"400 to 700 nm": 16, "700 to 1350 nm": 8.1}, "mean_interband_ε2_from_800_to_2500_nm": 17}, "ground_state": {"method": "r²SCAN", "program": "dft", "energy_above_hull_meV_per_atom": 40, "magnetic_order": "none"}, "notes_on_the_results": {"notes": ["The free electrons' plasma energy is 4.49 eV (5.2 across c and 2.3 along c). The plasmon is given for light polarised across c, where the crystal conducts best. That polarisation's ε₁ first rises through zero at 1.96 eV, but with an ε₂ of 4.4 that is too damped to count as a plasmon. With such a loss a zero counts only if its width is under a fifth of its energy, and this one's width is 0.46 eV. The lowest zero that is sharp, or has little loss, is the plasmon at 15.45 eV.", "Up to 8 eV, the mean ε₂ of the transitions between bands has local peaks of 13 at 3.4 eV and 7.5 at 6.6 eV. For light polarised across c, the ε₂ of the transitions between bands is already over 1 at 0.3 eV, the lowest energy that is looked at, so no onset is given. A clear window, in which it stays under 1 just above the plasmon, is looked for only where the plasmon lies under 5 eV.", "At 633 nm, by axis, ε is −0.05 + 4.4i across c and 19 + 4.2i along c. Depending on the polarisation, it reflects 29% across c and 40% along c, a contrast of 10 points by the unrounded values.", "Between 0.5 and 5 eV, a small sphere of it in water absorbs with its most prominent peak at 1.81 eV, where its cross-section for each volume is 29 μm² per μm³ and ε is −3.1 + 4.6i for the polarisation that absorbs most. By 5 eV that cross-section has risen further, to 62. The sphere's plasmon needs ε₁ near −3.5 and a small ε₂.", "From 1.07 eV to 1.73 eV the crystal is hyperbolic: ε₁ is negative for one polarisation and positive for another, and in both larger in size than ε₂. The loss matters least at 1.24 eV, where ε is −21 + 12i across c and 7.7 + 2.7i along c. Its lower end is set by the positive ε₁, and just beyond it ε is 3.6 + 3.7i along c. Its upper end is set by the negative ε₁, and just beyond it ε is −4.7 + 4.8i across c."]}, "run_times": {"this_property": ["r²SCAN single point with independent-particle optics (10 atoms, 384 k-points, 192-point k-mesh for the optics, 136 bands, k·p interpolation between the k-points): 97 s on 4 vCPUs (AMD EPYC)."]}}